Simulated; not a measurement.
{"formula": "La2Te", "space_group": "I4/mmm", "property": "plasma frequency and Fermi velocity", "method": {"name": "r²SCAN+rVV10", "program": "The DFT code and BoltzTraP2 26.3.1", "known_error": "In our tests on 28 metals, its plasma frequencies missed the measured ones by 13% in the median and were mostly too high, most of all in the magnets Fe and FeSn, at 1.7 and 2.6 times the measured."}, "notes": ["BoltzTraP2 interpolated the bands from 1635 irreducible k-points. The sums over the Fermi surface are at 300 K, without spin–orbit coupling. The plasma frequency is Drude's, unscreened. All electrons are taken to have one mean free path λ, which isn't calculated. Correlations that make electrons heavier are left out."], "structure": {"cell": {"a": 4.581, "c": 18.156}, "sites": [["La", "4c", 0, 0.5, 0], ["La", "4e", 0, 0, 0.1791], ["Te", "4e", 0, 0, 0.3617]], "relaxed_in": "r²SCAN+rVV10", "starting_structure": "a calculated one from the Alexandria database"}, "values": {"plasma_frequency_eV": 3.54, "rms_fermi_velocity_1e5_m_per_s": 4.23, "resistivity_times_mean_free_path_1e-16_ohm_m2": 18.2, "lowest_plasma_frequency_eV": 2.15, "highest_plasma_frequency_eV": 4.06, "resistivity_times_mean_free_path_along_best_axis_1e-16_ohm_m2": 14.6, "resistivity_times_mean_free_path_along_worst_axis_1e-16_ohm_m2": 35.6}, "ground_state": {"method": "r²SCAN+rVV10", "program": "dft", "energy_above_hull_meV_per_atom": 0, "magnetic_order": "none"}, "notes_on_the_results": {"notes": ["The plasma frequency is 4.06 eV in the ab plane and 2.15 along c, with a root mean square of 3.54. On their own k-mesh, these sums have 0.85 states per eV and atom at the Fermi level.", "The resistivity times λ is 14.6 × 10⁻¹⁶ Ω m² in the ab plane and 35.6 along c, with a harmonic mean of 18.2."]}, "run_times": {"this_property": ["r²SCAN+rVV10 single point with band energies, 2 runs (6 atoms, 243 k-points): 12 s (bands at 48 k-points) and 16 s (bands at 108 k-points) on 4 vCPUs (AMD EPYC).", "r²SCAN+rVV10 single point with band energies, 8 runs (6 atoms, 243 k-points): from 10 s (bands at 264 k-points) to 25 s (bands at 818 k-points) on 16 vCPUs (AMD EPYC), summing to 2.5 min.", "BoltzTraP2, band interpolation and Boltzmann transport, 5 runs (6 atoms): from 4 s (7 bands, 48 irreducible k-points) to 18 s (7 bands, 1,635 irreducible k-points) on 4 vCPUs (AMD EPYC), summing to 38 s.", "Together these used 44 vCPU-minutes."]}}